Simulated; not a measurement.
{"reaction": "InH2(OH) → InH + H2O", "what": "Reductive elimination of H–OH from dihydrido(hydroxo)indium, in the gas", "ligands": {"OH": "hydroxo"}, "about": "Each species is calculated as one uncharged molecule in vacuum, in its lowest form found, whatever its form in a real solid, liquid or vapour. Molecules are chosen to fill series, and some have never been made.", "series": ["Reductive elimination of H–OH from MH2(OH), in the gas", "Reductive elimination of H–X from InH2X, in the gas"], "method": {"program": "The DFT code, in Gaussian basis sets, with all electrons and scalar relativity (X2C).", "structures": "Shapes, conformers and spins were searched with the learned potential OrbMol-v2. The lowest few of each spin were then relaxed in PBE0-D3(BJ), which also gave the harmonic vibrations. That used x2c-TZVPPall on C and H, and the energies' basis on other atoms.", "energies": "Single points on those structures, each with a search for lower electronic states, in x2c-TZVPPall (quadruple zeta from K on) with added diffuse functions, and with no counterpoise correction. Open shells are unrestricted, and so is a singlet where that lowers it. Each species has the spin that is lowest in ωB97M-V, which is the main method. ωB97M(2) is a double hybrid.", "CCSD(T)": "On restricted Hartree–Fock orbitals, in x2c-TZVPPall, plus MP2's change on going to x2c-QZVPPall with added diffuse functions. Hf to Hg instead have cc-pwCVTZ-PP and cc-pwCVQZ-PP, with core potentials. The valence is correlated, with any shells just under it, and the rest is frozen. It isn't extrapolated to a complete basis.", "thermal_terms": "An ideal gas at 1 bar, of rigid rotors with PBE0-D3(BJ)'s unscaled harmonic vibrations. The entropy of modes under about 100 cm⁻¹ is damped by Grimme's formula. Only one conformer counts, so entropies and free energies of floppy molecules are rough. All the methods share these terms, and the spin–orbit shift.", "charges_and_bond_orders": "Intrinsic charges and spin populations come from the DFT code's own form of intrinsic atomic orbitals, and bond orders are Wiberg–Mayer indices in similar orbitals.", "spin_orbit_coupling": "Its shift is that of self-consistent two-component PBE0, in a triple-zeta basis with spin–orbit core potentials on heavy atoms. A light degenerate radical has its first-order lowering instead, and a free F, Cl or Br atom has its hydride's shift plus that lowering (an atom's from the DFT code's built-in PBE atom)."}, "check_against_measurements": "This reaction counts as unchecked, as the check had too few cases like it. On 16 measured enthalpies of reductive elimination (of H2, CH4, SiH4 or a halogen, mostly from groups 13 and 14), ωB97M-V is off by a mean of 11 kJ/mol (3.7%), and passes the marks that were set beforehand.", "check_of_the_search": "Of 139 random reactions that were searched again, with 2.5 times the effort and other random starts, 0 of 263 species and 2 of 32 saddles came out over 4 kJ/mol lower. The largest fall in a barrier was 41 kJ/mol (13%). The reaction enthalpies moved by a mean of 0.1 kJ/mol (0.04%). That leaves out 1 whose repeat hadn't ended.", "products_less_reactants": {"enthalpy_at_298_K_kJ_per_mol": {"ωB97M-V": 43.5, "PBE0-D3(BJ)": 38.2, "r²SCAN-D4": 54.6, "ωB97M(2)": 43.1, "CCSD(T)": 29.0}, "agreement": "The 5 values agree on its sign. They span 26 kJ/mol, or 59% of ωB97M-V's.", "its_parts_kJ_per_mol": {"ωB97M-V electronic energy": 38.0, "spin–orbit shift": 0.0, "PBE0-D3(BJ) zero-point energy": 0.2, "heating to 298 K": 5.4}, "PBE0-D3(BJ)_entropy_at_298_K_J_per_mol_K": 120, "ωB97M-V_Gibbs_energy_at_1_bar_kJ_per_mol": {"298 K": 8, "500 K": -16, "700 K": -39}, "D3(BJ)_dispersion's_part_of_PBE0's_value_kJ_per_mol": 2.6}, "barrier": {"path": "One step, in the reactant's spin, in which a hydrogen moves from the centre to the ligand, which leaves. No other mechanism was searched, and one may be faster.", "search": "It's the lowest found in 16 tries with the learned potential OrbMol-v2, refined in PBE0-D3(BJ). It was followed downhill to both sides in PBE0-D3(BJ) too.", "check_against_measurements": "This reaction counts as unchecked, as the check had too few cases like it. A check on 9 measured activation energies (of β-hydride elimination from alkyls of B, Al and Ga, and of the decay of SiH4, Si2H6 and GeH4) missed its marks, as only 5 gave a saddle in PBE0. With ωB97M-V added for such saddles, 9 of the same cases give one, and ωB97M-V is off by a mean of 10 kJ/mol (6.3%), and most on Si2H6, whose saddle lies under its products. Its changes between like molecules are 83% off, and too few are clear for a verdict.", "from_the_separate_reactants_to_the_saddle_without_tunnelling": {"enthalpy_at_298_K_kJ_per_mol": {"ωB97M-V": 193.9, "PBE0-D3(BJ)": 177.9, "r²SCAN-D4": 170.8, "ωB97M(2)": 193.9, "CCSD(T)": 185.7}, "agreement": "The 5 values agree on its sign. They span 23 kJ/mol, or 12% of ωB97M-V's.", "its_parts_kJ_per_mol": {"ωB97M-V electronic energy": 201.0, "spin–orbit shift": 0.0, "PBE0-D3(BJ) zero-point energy": -7.3, "heating to 298 K": 0.1}, "PBE0-D3(BJ)_entropy_at_298_K_J_per_mol_K": 7, "ωB97M-V_Gibbs_energy_at_1_bar_kJ_per_mol": {"298 K": 192, "500 K": 190, "700 K": 189}, "D3(BJ)_dispersion's_part_of_PBE0's_value_kJ_per_mol": -0.1}, "saddle_in_PBE0-D3(BJ)": {"imaginary_wavenumber_cm⁻¹": 1324, "breaking": [{"bond": "In–H", "length_Å": 1.758, "order": 0.73}, {"bond": "In–O", "length_Å": 2.187, "order": 0.63}], "forming": [{"bond": "O–H", "length_Å": 1.522, "order": 0.21}], "moving_hydrogen's_intrinsic_charge_e": 0.11, "centre's_intrinsic_charge_e": 0.59, "atoms_Å": "In 0.000 0.000 0.000; H 0.004 -0.105 -1.731; H -0.269 -0.420 1.686; O -0.311 -1.840 1.140; H -1.120 -2.362 1.181"}}, "rates": {"method": "Transition-state theory for this one path, with no tunnelling or recrossing. It's capped where the step or its reverse would outrun the collisions of hard spheres 5 Å across. It's the forward rate alone, in the high-pressure limit, so a small molecule at a reactor's pressure can be far slower, and a surface far faster. The rates aren't checked against measurements, and an error of 10 kJ/mol changes one 8-fold at 300 °C. The methods share their entropies, whose error can be tenfold too, and isn't in the spread.", "200 °C": {"log10_of_the_rate_per_s": {"ωB97M-V": -8.0, "PBE0-D3(BJ)": -6.3, "r²SCAN-D4": -5.5, "ωB97M(2)": -8.0, "CCSD(T)": -7.1}, "spread_across_methods_in_powers_of_ten": 2.6, "in_ωB97M-V": {"set_by": "the saddle", "ΔH_kJ_per_mol": 193, "log10_of_the_prefactor_of_exp(−ΔH/RT)_per_s": 13.3}}, "300 °C": {"log10_of_the_rate_per_s": {"ωB97M-V": -4.2, "PBE0-D3(BJ)": -2.8, "r²SCAN-D4": -2.1, "ωB97M(2)": -4.2, "CCSD(T)": -3.5}, "spread_across_methods_in_powers_of_ten": 2.1, "in_ωB97M-V": {"set_by": "the saddle", "ΔH_kJ_per_mol": 193, "log10_of_the_prefactor_of_exp(−ΔH/RT)_per_s": 13.3}}, "400 °C": {"log10_of_the_rate_per_s": {"ωB97M-V": -1.6, "PBE0-D3(BJ)": -0.3, "r²SCAN-D4": 0.2, "ωB97M(2)": -1.6, "CCSD(T)": -0.9}, "spread_across_methods_in_powers_of_ten": 1.8, "in_ωB97M-V": {"set_by": "the saddle", "ΔH_kJ_per_mol": 192, "log10_of_the_prefactor_of_exp(−ΔH/RT)_per_s": 13.4}}}, "species": [{"species": "InH2(OH)", "name": "dihydrido(hydroxo)indium", "formula": "H3InO", "spin": "singlet", "starts_relaxed": {"by the learned potential": 24, "by DFT, until clearly higher": 3}, "in_PBE0-D3(BJ)": {"bonds_to_the_centre": [{"ligand": "H", "count": 2, "distances_Å": {"In–H": 1.706}, "bond_order": 0.93, "relaxed_force_constant_N_per_m": 202, "ligand's_intrinsic_charge_e": -0.17}, {"ligand": "OH", "count": 1, "distances_Å": {"In–O": 1.994}, "bond_order": 0.83, "relaxed_force_constant_N_per_m": 290, "ligand's_intrinsic_charge_e": -0.5}], "angles_degrees": {"H–In–H": [134], "H–In–O": [111, 115]}, "centre's_charge_e": {"intrinsic": 0.86, "Bader": 1.32}, "dipole_moment_D": 1.9, "highest_filled_level_eV": -8.27, "orbital_gap_eV": 6.74, "zero_point_energy_kJ_per_mol": 65.2, "entropy_at_298_K_J_per_mol_K": 276, "strongest_harmonic_infrared_bands_[cm⁻¹,km/mol]": [[406, 94], [541, 311], [793, 81], [1835, 144], [1873, 155]], "atoms_Å": "In 0.000 0.000 0.000; H 0.230 0.297 -1.664; H 0.142 0.962 1.413; O -0.554 -1.888 0.318; H -0.696 -2.103 1.240"}}, {"species": "InH", "name": "indium monohydride", "formula": "HIn", "spin": "singlet", "spins_tried": ["singlet", "triplet"], "starts_relaxed": {"by the learned potential": 14, "by DFT, until clearly higher": 2}, "in_PBE0-D3(BJ)": {"bonds_to_the_centre": [{"ligand": "H", "count": 1, "distances_Å": {"In–H": 1.851}, "bond_order": 0.94, "relaxed_force_constant_N_per_m": 124, "ligand's_intrinsic_charge_e": -0.24}], "centre's_charge_e": {"intrinsic": 0.24, "Bader": 0.5}, "dipole_moment_D": 0.8, "highest_filled_level_eV": -5.7, "orbital_gap_eV": 3.95, "zero_point_energy_kJ_per_mol": 8.7, "entropy_at_298_K_J_per_mol_K": 208, "strongest_harmonic_infrared_bands_[cm⁻¹,km/mol]": [[1454, 933]], "atoms_Å": "In 0.000 0.000 0.000; H -0.971 0.899 1.295"}}, {"species": "H2O", "name": "water", "formula": "H2O", "smiles": "O", "spin": "singlet"}], "run_times": ["search over shapes, conformers and spins, with the learned potential OrbMol-v2, 3 runs (2 to 5 atoms): 8 to 19 s each on 4 vCPUs (AMD EPYC).", "PBE0-D3(BJ) relaxations and vibrations, in the DFT code, 3 runs (2 to 5 atoms): 7 to 107 s each on 4 vCPUs (AMD EPYC).", "single points in four functionals, with PBE0's charges and bond orders, in the DFT code, 4 runs (2 to 5 atoms): 13 to 57 s each on 4 vCPUs (AMD EPYC).", "PBE0 single points without and with spin–orbit coupling, in the DFT code, 4 runs (2 to 5 atoms): 3 to 10 s each on 4 vCPUs (AMD EPYC).", "CCSD(T) in a triple-zeta basis, and MP2 in a quadruple-zeta one, in the DFT code, 2 runs (5 atoms): 7 to 12 s each on 8 vCPUs (AMD EPYC).", "CCSD(T) in a triple-zeta basis, and MP2 in a quadruple-zeta one, in the DFT code, 2 runs (2 to 3 atoms): 3 to 6 s each on 4 vCPUs (AMD EPYC).", "search for the saddle point, with the learned potential OrbMol-v2 (5 atoms): 68 s on 4 vCPUs (AMD EPYC).", "PBE0-D3(BJ) saddle search and vibrations, in the DFT code (5 atoms): 143 s on 4 vCPUs (AMD EPYC)."]}